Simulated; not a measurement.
{"formula": "CrV2Se4S2", "space_group": "P3m1", "property": "phonon spectrum", "method": {"name": "harmonic phonons by finite displacements in r²SCAN+rVV10", "program": "Our DFT code for the forces and phonopy 4.13 for the interpolation, with our own scripts for the force constants and sums", "known_error": "In our tests of r²SCAN, 11 of 136 crystals with a measured structure had an imaginary mode, and in 7 crystals whose lowest mode was at 20i to 73i cm⁻¹, VASP's lay within 9 cm⁻¹ of it."}, "notes": ["The force constants are from frozen waves at 4 distinct wavevectors, on a superlattice that is at least 6 Å across.", "The electrons are smeared by 0.15 eV, which weakens any anomaly that comes from the Fermi surface.", "The zone's boundary is listed only where a wave doubles the cell.", "The forces are those of its calculated ferrimagnetic order at 0 K.", "The k-points can move a metal's low modes far: in our tests a denser mesh raised one by half in one metal, and made a large imaginary one real in another.", "The dispersion's lines are in the reciprocal axes of the conventional cell, and run from Γ up to the wave that doubles the primitive cell. A point with * is interpolated, which is least sure for the lowest branches, and can make a real mode imaginary. On a superlattice under 10 Å across, a low mode with * can be off by half or more, as one was in our test of HfVGe.", "A negative frequency is an imaginary one.", "The remaining notes are on the crystal's structure and ground state.", "Without a U, r²SCAN+rVV10 can turn an insulating sulfide or selenide with moments into a metal, as r²SCAN did GaV₄S₈ in our tests, though most such metals had no gap in HSE06 either.", "r²SCAN+rVV10 can give a metal moments that are too large, or that the real one lacks, and can choose the wrong order."], "caution": "Some of these results are doubtful; see the notes after them.", "values": {"has_imaginary_modes": true, "most_imaginary_frequency_cm-1": -45, "most_imaginary_at": "L", "highest_frequency_cm-1": 377, "optical_frequencies_at_gamma_cm-1": [-7, -7, 22, 22, 38, 47, 127, 127, 129, 129, 185, 185, 228, 231, 282, 282, 282, 282, 326, 326, 350, 357, 359, 366], "frequencies_at_zone_boundary_cm-1": {"L": [-45, 80, 110, 112, 118, 123, 142, 149, 150, 169, 171, 182, 185, 199, 200, 206, 254, 264, 275, 275, 282, 285, 285, 301, 335, 335, 374], "M": [-45, 80, 110, 112, 118, 123, 142, 149, 150, 169, 171, 182, 185, 199, 200, 206, 254, 264, 275, 275, 282, 285, 285, 301, 335, 335, 374], "A": [-13, -13, 13, 13, 20, 20, 20, 27, 50, 127, 127, 129, 129, 185, 185, 228, 231, 282, 282, 282, 282, 326, 326, 350, 358, 359, 366]}, "dispersion_cm-1": {"(ζ, 0, 0)": {"ζ = 0": [-7, -7, 0, 0, 0, 22, 22, 38, 47, 127, 127, 129, 129, 185, 185, 228, 231, 282, 282, 282, 282, 326, 326, 350, 357, 359, 366], "ζ = 1/4*": [57, 65, 68, 76, 77, 80, 92, 129, 130, 138, 140, 165, 166, 196, 205, 206, 222, 274, 283, 284, 312, 313, 314, 320, 321, 331, 371], "ζ = 1/2": [-45, 80, 110, 112, 118, 123, 142, 149, 150, 169, 171, 182, 185, 199, 200, 206, 254, 264, 275, 275, 282, 285, 285, 301, 335, 335, 374]}, "(ζ, ζ, 0)": {"ζ = 0": [-7, -7, 0, 0, 0, 22, 22, 38, 47, 127, 127, 129, 129, 185, 185, 228, 231, 282, 282, 282, 282, 326, 326, 350, 357, 359, 366], "ζ = 1/3*": [42, 64, 124, 126, 150, 157, 157, 163, 164, 171, 172, 175, 177, 181, 182, 233, 234, 247, 261, 261, 264, 305, 305, 314, 324, 324, 377], "ζ = 1/2": [-45, 80, 110, 112, 118, 123, 142, 149, 150, 169, 171, 182, 185, 199, 200, 206, 254, 264, 275, 275, 282, 285, 285, 301, 335, 335, 374]}, "(0, 0, ζ)": {"ζ = 0": [-7, -7, 0, 0, 0, 22, 22, 38, 47, 127, 127, 129, 129, 185, 185, 228, 231, 282, 282, 282, 282, 326, 326, 350, 357, 359, 366], "ζ = 1/4*": [-11, -11, 10, 10, 12, 21, 21, 33, 49, 127, 127, 129, 129, 185, 185, 228, 231, 282, 282, 282, 282, 326, 326, 350, 357, 359, 366], "ζ = 1/2": [-13, -13, 13, 13, 20, 20, 20, 27, 50, 127, 127, 129, 129, 185, 185, 228, 231, 282, 282, 282, 282, 326, 326, 350, 358, 359, 366]}}, "density_of_states": {"bin_width_cm-1": 20, "percent_of_modes": [1, 2, 3, 4, 5, 6, 6, 9, 9, 8, 5, 2, 3, 5, 11, 8, 7, 1, 4], "percent_imaginary": 1.0}, "mean_frequency_cm-1": null, "zero_point_energy_meV_per_atom": null, "vibrational_entropy_J_per_K_mol_atoms": null, "isochoric_heat_capacity_J_per_K_mol_atoms": null}, "structure": {"cell": {"a": 3.299, "c": 19.284}, "sites": [["Cr", "1a", 0, 0, 0], ["V", "1a", 0, 0, 0.3472], ["V", "1b", "1/3", "2/3", 0.6808], ["Se", "1a", 0, 0, 0.5985], ["Se", "1a", 0, 0, 0.7633], ["Se", "1b", "1/3", "2/3", 0.2647], ["Se", "1b", "1/3", "2/3", 0.4296], ["S", "1b", "1/3", "2/3", 0.0736], ["S", "1b", "1/3", "2/3", 0.9262]], "relaxed_in": "r²SCAN+rVV10", "starting_structure": "a calculated one from the Alexandria database"}, "ground_state": {"method": "r²SCAN+rVV10", "program": "our DFT code", "energy_above_hull_meV_per_atom": 133, "magnetic_order": "ferrimagnetic", "kind_of_order_is_decided_in_this_method": false}, "notes_on_the_results": {"notes": ["There are imaginary modes at 4 of the 4 wavevectors that were calculated. The lowest calculated mode is 45i cm⁻¹ at L. It has 64% of its kinetic energy on Cr and 36% on S. Cr moves furthest. So in r²SCAN the crystal would distort at 0 K, but that functional can invent such a mode in a magnetic metal. In our test it gave a stable ferromagnet (hcp Co) a mode of about 250i cm⁻¹ in two codes, where PBEsol has a real one at 266 cm⁻¹.", "The sums over the modes don't count as values, since they need every mode to be real. With every imaginary mode, which is 1.0% of all, taken as a real one of the same size, the sums over the zone give a mean frequency of 202 cm⁻¹, a zero-point energy of 37.5 meV per atom, and at 298 K an entropy of 30.6 and a heat capacity of 22.8 J/(K·mol of atoms).", "The remaining notes are on the crystal's structure and ground state.", "The magnetic order is undecided, since the lowest states are too close to rank with confidence.", "The Cr and V ions lie on a symmetry axis and, by a rough count from the net moment, may have their d level partly filled, and no run started from a Jahn–Teller distortion that alternates from ion to ion. So r²SCAN+rVV10 could have missed a gap that needs such a distortion, or an order of the orbitals or charges."]}, "run_times": {"this_property": ["Our DFT code, r²SCAN+rVV10 single point, 64 runs (spin-polarised): from 53 s (9 atoms, 648 k-points) to 6.1 min (18 atoms, 324 k-points) on 16 vCPUs, summing to 2.9 h.", "phonopy, phonon spectrum and thermal properties from given force constants (9 atoms): 2 s on 4 vCPUs (Intel Xeon).", "phonopy, phonon density of states from given force constants (9 atoms): 2 s on 4 vCPUs (Intel Xeon).", "phonopy, phonon dispersion from given force constants (9 atoms): 1 s on 4 vCPUs (Intel Xeon).", "Together these used 47 vCPU-hours."]}}